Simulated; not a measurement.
{"property": "migration barrier of a dopant or an impurity", "host": "GeO2", "host_structure": "α-quartz", "guest": "He", "defect": "interstitial He", "charge": 0, "unpaired_electrons": 0, "choice_of_charge": "Only this charge was tried. It needn't be the stable one at a given Fermi level.", "definition": "The highest point of the lowest path that was found on which the guest can travel without end in at least one direction, counted from the defect's lowest form (a form is a relaxed local minimum), at a fixed charge and spin. As for diffusion in equilibrium, the path needn't pass through that form, though a guest that starts there has to get out of it first. The guest may take a host atom's site while that atom stays beside it (within 3.3 Å for the lowest form, unless the path has a lower one, and about 4.7 Å on the way, or 0.3 Å more in the larger cell). It leaves out the energy to form the defect, and any trapping at others.", "method": "Plane-wave PAW DFT in our DFT code, on the host's r²SCAN lattice, with the supercell fixed and all atoms free. Forms were relaxed from many starts and joined by climbing-image elastic bands, in r²SCAN at 420 eV, in 72 sites with one mean-value k-point. The search then went on from its low forms and hops in 243 sites with the Γ point. In all it took 54 relaxations and 16 bands in r²SCAN. r²SCAN's barrier is from single points on the deciding structures, at 520 eV with one mean-value k-point. HSE06's adds to each of those the change from r²SCAN to HSE06 in the 72-site cell, where both relaxed the forms and the bands. HSE06 had no search of its own. The barrier has no spin polarisation. Single points at 420 eV, with the searches' k-points, then tested the lowest form and the highest saddle against r²SCAN's triplet and, if that lay under 2.5 eV above, against a start with opposite spins. Warnings about magnetism can come from those. There is no zero-point, thermal, spin–orbit or added dispersion term.", "known_errors": "Against measured barriers of interstitials, r²SCAN missed 13 in covalent semiconductors, mostly silicon, by 0.11 eV on average (at worst 0.75 too low); 5 of H, Li and He in TiO₂, SnO₂ and In₂O₃ by 0.42 eV on average (at worst 1.15 too low); and 10 loosely measured ones, most in nitrides, by 0.43 eV on average (at worst 1.15 too low). HSE06 did about as well. None was of a halogen or in HfO₂, ZrO₂ or Al₂O₃, and a measured barrier can include trapping or be along a harder direction. The search can miss a lower form or path. A second one, with other random starts and twice the effort, moved 3 of 97 barriers by over 0.1 eV. VASP, on the same structures, came within 0.02 eV of 18 r²SCAN barriers of closed-shell defects in hosts with a gap, on average, and 0.11 at worst.", "migration_barrier_eV": {"r2SCAN": 0.16, "HSE06": 0.15}, "r2SCAN_barrier_is_for_travel": "along [0 0 1]", "directions": {"about": "These are r²SCAN's as relaxed, and those by extent count from form A. Directions and planes are in the conventional cell, and stand for their equivalents, which together may span more dimensions than one path does. All but the lowest had a lighter search, and so are upper bounds.", "r2SCAN_barriers_by_extent_of_travel_eV": {"along [0 0 1]": 0.16, "in all three dimensions": 0.8}}, "path": {"about": "Structures and energies here are r²SCAN's as relaxed, before the final single points, and energies count from form A. A letter stands for all of a form's copies by symmetry, and a hop may be taken either way. Up to five of the lowest forms are listed, with those on the path. Other atoms than those named may lie well off their sites.", "forms": {"A": {"r2SCAN_energy_eV": 0.0, "is": "He between the sites. Nearest to the guest are 4 O at 2.26 to 2.35 Å, 2 Ge at 2.60 to 2.61 Å and 2 O at 2.63 to 2.65 Å."}}, "hops": [{"hop": 1, "between": ["A", "A"], "largest_moves": "He by 3.4 Å", "r2SCAN_energies_along_it_eV": [0.0, 0.04, 0.12, 0.15, 0.16, 0.15, 0.12, 0.04, 0.0], "is_the_highest": true}], "a_sequence_of_hops_that_repeats": [1], "at_the_highest_saddle": "Nearest to the guest are 4 O at 2.22 to 2.27 Å and 2 Ge at 2.64 Å."}, "r2SCAN_as_relaxed_by_sites_in_the_supercell_eV": {"72": 0.15, "243": 0.16, "72, for the larger cell's form and saddle": 0.14}, "structures": {"about": "The cells are the host's r²SCAN ones. The atoms are those within 4.5 Å of the guest, in Å from it, as r²SCAN relaxed them. The saddle needn't lie beside the lowest form.", "space_group": "P3_121 (152)", "conventional_cell_ang": [[4.986, 0.0, 0.0], [-2.493, 4.318, 0.0], [0.0, 0.0, 5.677]], "supercell_ang": [[-7.48, 12.955, 0.0], [-7.48, -12.955, 0.0], [0.0, 8.637, 17.032]], "lowest_form": ["He 0.00 0.00 0.00", "O -1.05 -1.94 -0.49", "O 2.21 -0.06 0.48", "O -0.50 1.68 1.56", "O -1.20 1.27 -1.57", "Ge -1.94 -1.45 0.93", "Ge 2.23 0.96 -0.94", "O -0.89 -1.02 2.26", "O 1.34 0.26 -2.27", "Ge -0.31 0.52 2.84", "Ge -0.29 0.53 -2.86", "O -2.91 -0.10 0.41", "O 1.54 2.48 -0.42", "Ge -2.81 0.95 -0.98", "Ge 0.59 2.91 0.97", "Ge 3.15 -1.44 0.95", "Ge -0.33 -3.44 -0.97", "O 1.35 0.27 3.34", "O -0.90 -1.03 -3.35", "O 2.08 -2.72 1.45", "O 1.32 -3.16 -1.46", "O -3.44 2.49 -0.46", "O -0.43 4.23 0.45", "O -3.00 -2.71 1.50", "O 3.85 1.24 -1.51", "O 1.62 3.29 2.33", "O -3.66 0.24 -2.34"], "highest_saddle": ["He 0.00 0.00 0.00", "O 0.35 2.15 0.46", "O -2.04 0.76 -0.47", "O 0.48 -1.70 1.42", "O 1.23 -1.27 -1.43", "Ge 1.32 -2.29 0.00", "Ge -1.32 2.29 0.00", "Ge 2.14 0.14 -1.90", "Ge -1.20 -1.79 1.90", "O 1.07 1.42 -2.41", "O -1.78 -0.22 2.40", "O 3.07 0.60 -0.49", "O -2.06 -2.36 0.48", "Ge 1.23 2.64 1.89", "Ge -2.91 0.25 -1.89", "O 1.06 1.49 3.20", "O -1.83 -0.17 -3.21", "O -2.13 2.92 1.41", "O -1.47 3.30 -1.41", "O 2.96 -2.49 0.52", "O 0.66 -3.81 -0.53", "O 3.11 -0.22 2.38", "O -1.37 -2.81 -2.38", "O 2.88 2.82 1.38", "O -3.89 -1.09 -1.38", "Ge 3.71 2.14 0.00", "Ge -3.72 -2.14 0.00", "Ge 2.10 0.21 3.75", "Ge -1.24 -1.72 -3.75"]}, "warnings_in_any_run_including_those_set_aside": {"cutoff_below_recommended": "The cutoff of 420 eV is below the recommended 700 eV.", "lost_moment": "An atom or the cell lost its initial magnetic moment."}, "run_times": ["a first look at one charge, with several r²SCAN relaxations side by side, in our DFT code (73 atoms): 164 s on 16 vCPUs (AMD EPYC).", "a stretch of the search, which is many r²SCAN relaxations and elastic bands, in our DFT code, 2 runs (73 to 244 atoms): 1,362 to 1,437 s each on 16 vCPUs (AMD EPYC).", "r²SCAN single point, in our DFT code, 2 runs (73 atoms): 17 to 18 s each on 16 vCPUs (AMD EPYC).", "r²SCAN single point, at the higher cutoff and on the finer mesh, in our DFT code, 2 runs (244 atoms): 72 to 75 s each on 16 vCPUs (AMD EPYC).", "relaxations in r²SCAN and then in HSE06, in our DFT code (73 atoms): 117 s on 16 vCPUs (AMD EPYC).", "elastic bands in r²SCAN and then in HSE06, with their ends' relaxations, in our DFT code (73 atoms): 512 s on 16 vCPUs (AMD EPYC).", "HSE06 single point, in our DFT code (73 atoms): 114 s on 16 vCPUs (AMD EPYC).", "r²SCAN single points that test a closed shell against spin-polarised states, in our DFT code, 3 runs (73 to 244 atoms): 40 to 151 s each on 16 vCPUs (AMD EPYC)."]}